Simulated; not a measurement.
{"formula": "Cr5Rh6Ir", "space_group": "Immm", "property": "plasma frequency and Fermi velocity", "method": {"name": "r²SCAN", "program": "The DFT code and BoltzTraP2 26.3.1", "known_error": "In our tests on 28 metals, its plasma frequencies missed the measured ones by 13% in the median and were mostly too high, most of all in the magnets Fe and FeSn, at 1.7 and 2.6 times the measured."}, "notes": ["BoltzTraP2 interpolated the bands from 5229 irreducible k-points. The sums over the Fermi surface are at 300 K, without spin–orbit coupling. The plasma frequency is Drude's, unscreened. All electrons are taken to have one mean free path λ, which isn't calculated. Correlations that make electrons heavier are left out.", "These are the figures of the magnetic order that is given, and can change much with that order.", "The remaining notes are on the crystal's structure and ground state.", "r²SCAN puts the magnetic metals Cr, Fe and Co too low in energy beside many of their compounds, so one that has been made can seem unstable, most of all where that element is among its competing phases.", "r²SCAN can give a metal moments that are too large, or that the real one lacks, and can choose the wrong order.", "r²SCAN's large moments on Cr made several metals' volumes over 5% too large in our tests."], "structure": {"cell": {"a": 3.817, "b": 7.471, "c": 11.447}, "sites": [["Cr", "2a", 0, 0, 0], ["Cr", "4i", 0, 0, 0.3386], ["Cr", "4j", 0.5, 0, 0.1657], ["Rh", "4h", 0, 0.2521, 0.5], ["Rh", "8l", 0, 0.2491, 0.1669], ["Ir", "2d", 0.5, 0, 0.5]], "relaxed_in": "r²SCAN", "starting_structure": "a calculated one from the Alexandria database"}, "values": {"plasma_frequency_eV": 3.7, "rms_fermi_velocity_1e5_m_per_s": 3.04, "resistivity_times_mean_free_path_1e-16_ohm_m2": 12.4, "lowest_plasma_frequency_eV": 3.39, "highest_plasma_frequency_eV": 4.21, "resistivity_times_mean_free_path_along_best_axis_1e-16_ohm_m2": 9.41, "resistivity_times_mean_free_path_along_worst_axis_1e-16_ohm_m2": 15.0}, "ground_state": {"method": "r²SCAN", "program": "dft", "energy_above_hull_meV_per_atom": 7, "magnetic_order": "antiferromagnetic"}, "notes_on_the_results": {"notes": ["The plasma frequency is 4.21 eV along a, 3.45 along c and 3.39 along b, with a root mean square of 3.70. On their own k-mesh, these sums have 0.77 states per eV and atom at the Fermi level.", "The resistivity times λ is 9.41 × 10⁻¹⁶ Ω m² along a, 14.6 along c and 15.0 along b, with a harmonic mean of 12.4."]}, "run_times": {"this_property": ["r²SCAN single point with band energies, 50 runs (24 atoms, 270 k-points, spin-polarised): from 61 s (bands at 186 k-points) to 5.6 min (bands at 228 k-points) on 16 vCPUs, summing to 1.7 h.", "BoltzTraP2, band interpolation and Boltzmann transport, 5 runs (24 atoms): from 7 s (44 bands, 50 irreducible k-points) to 37 s (48 bands, 1,998 irreducible k-points) on 4 vCPUs (AMD EPYC), summing to 68 s.", "BoltzTraP2, band interpolation and Boltzmann transport (24 atoms, 48 bands, 5,229 irreducible k-points): 1.9 min on 32 vCPUs (Intel Xeon).", "Together these used 28 vCPU-hours."]}}